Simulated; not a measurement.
{"series": "Ions by the loss of Me from SiMeClₙ, in the gas", "what_changes": "the number of Cl ligands, n", "about": "These values are gathered from the members' own records, and the series may have further members that aren't given here. A pair of members is compared in the methods that have both. The methods disagree on it if two put it in opposite orders, each by more than any stated margin, and it's otherwise too close to tell if one is within that margin. Signs are counted likewise. A percentage is null where the mean size is within the margin. Agreement between methods doesn't show that they're right.", "quantities": [{"quantity": "the threshold at 0 K of dissociative attachment, with the electron on what is lost, in eV", "methods_and_checks": ["A threshold is the least energy that an electron has to bring for the parts at rest, with no barrier or resonance calculated, and a negative one means that the step gives out energy. Single points in PySCF, in a triple-zeta basis with diffuse functions (quadruple zeta for CCSD(T)), on ωB97X-D3(BJ) structures, with a shared spin–orbit shift and, unless the value is vertical, zero-point energy. A member may never have been made. Each ion has the lowest form that any start reached. Other isomers weren't searched for, and may lie lower. Thresholds of attachment aren't checked against measurements."], "members": [{"member": "e⁻ + SiMe → Si + CH3⁻", "ωB97M-V": 2.98, "PBE0-D3(BJ)": 3.04, "r²SCAN-D4": 2.95, "B2GP-PLYP-D3(BJ)": 2.94, "CCSD(T)": 2.88}, {"member": "e⁻ + SiMeCl → SiCl + CH3⁻", "ωB97M-V": 3.15, "PBE0-D3(BJ)": 3.11, "r²SCAN-D4": 3.02, "B2GP-PLYP-D3(BJ)": 3.09, "CCSD(T)": 3.05}, {"member": "e⁻ + SiMeCl2 → SiCl2 + CH3⁻", "ωB97M-V": 1.85, "PBE0-D3(BJ)": 2.24, "r²SCAN-D4": 2.26, "B2GP-PLYP-D3(BJ)": 2.08, "CCSD(T)": 1.94}, {"member": "e⁻ + SiMeCl3 → SiCl3 + CH3⁻", "ωB97M-V": 4.03, "PBE0-D3(BJ)": 3.94, "r²SCAN-D4": 3.8, "B2GP-PLYP-D3(BJ)": 3.97, "CCSD(T)": 3.97}], "agreement": {"margin": 0.05, "all methods": {"on_each_member's_sign": {"agree": 4, "disagree": 0}, "on_each_pair's_order": {"agree": 6, "disagree": 0}}, "PBE0-D3(BJ) against ωB97M-V": {"on_each_member's_sign": {"agree": 4, "disagree": 0}, "on_each_pair's_order": {"agree": 6, "disagree": 0}, "mean_difference": 0.08, "mean_absolute_difference_as_percent_of_the_mean_size": 4.8, "mean_absolute_difference_in_changes_between_members_as_percent_of_their_mean_size": 23.0}, "r²SCAN-D4 against ωB97M-V": {"on_each_member's_sign": {"agree": 4, "disagree": 0}, "on_each_pair's_order": {"agree": 6, "disagree": 0}, "mean_difference": 0.005, "mean_absolute_difference_as_percent_of_the_mean_size": 6.7, "mean_absolute_difference_in_changes_between_members_as_percent_of_their_mean_size": 30.1}, "B2GP-PLYP-D3(BJ) against ωB97M-V": {"on_each_member's_sign": {"agree": 4, "disagree": 0}, "on_each_pair's_order": {"agree": 6, "disagree": 0}, "mean_difference": 0.0175, "mean_absolute_difference_as_percent_of_the_mean_size": 3.2, "mean_absolute_difference_in_changes_between_members_as_percent_of_their_mean_size": 13.3}, "CCSD(T) against ωB97M-V": {"on_each_member's_sign": {"agree": 4, "disagree": 0}, "on_each_pair's_order": {"agree": 6, "disagree": 0}, "mean_difference": -0.0425, "mean_absolute_difference_as_percent_of_the_mean_size": 2.9, "mean_absolute_difference_in_changes_between_members_as_percent_of_their_mean_size": 9.1}}}, {"quantity": "the threshold at 0 K of dissociative ionisation, in eV", "methods_and_checks": ["A threshold is the least energy that an electron has to bring for the parts at rest, with no barrier or resonance calculated, and a negative one means that the step gives out energy. Single points in PySCF, in a triple-zeta basis with diffuse functions (quadruple zeta for CCSD(T)), on ωB97X-D3(BJ) structures, with a shared spin–orbit shift and, unless the value is vertical, zero-point energy. A member may never have been made. Each ion has the lowest form that any start reached. Other isomers weren't searched for, and may lie lower. The check that follows covers only the members that are marked as within it. On 16 measured thresholds of dissociative ionisation (of halomethanes, three hydrides and three carbonyls), ωB97M-V is off by a mean of 0.25 eV (2.1%), which passes the limit of 3% that was set beforehand, as do its trends."], "members": [{"member": "e⁻ + SiMe → Si⁺ + CH3 + 2 e⁻", "ωB97M-V": 10.92, "PBE0-D3(BJ)": 11.16, "r²SCAN-D4": 11.12, "B2GP-PLYP-D3(BJ)": 10.89, "CCSD(T)": 11.04}, {"member": "e⁻ + SiMeCl → SiCl⁺ + CH3 + 2 e⁻", "ωB97M-V": 10.32, "PBE0-D3(BJ)": 10.49, "r²SCAN-D4": 10.37, "B2GP-PLYP-D3(BJ)": 10.32, "CCSD(T)": 10.41}, {"member": "e⁻ + SiMeCl2 → SiCl2⁺ + CH3 + 2 e⁻", "ωB97M-V": 11.53, "PBE0-D3(BJ)": 11.62, "r²SCAN-D4": 11.46, "B2GP-PLYP-D3(BJ)": 11.53, "CCSD(T)": 11.62}, {"member": "e⁻ + SiMeCl3 → SiCl3⁺ + CH3 + 2 e⁻", "ωB97M-V": 11.83, "PBE0-D3(BJ)": 11.81, "r²SCAN-D4": 11.65, "B2GP-PLYP-D3(BJ)": 11.76, "CCSD(T)": 11.85}], "agreement": {"margin": 0.05, "all methods": {"on_each_member's_sign": {"agree": 4, "disagree": 0}, "on_each_pair's_order": {"agree": 6, "disagree": 0}}, "PBE0-D3(BJ) against ωB97M-V": {"on_each_member's_sign": {"agree": 4, "disagree": 0}, "on_each_pair's_order": {"agree": 6, "disagree": 0}, "mean_difference": 0.12, "mean_absolute_difference_as_percent_of_the_mean_size": 1.2, "mean_absolute_difference_in_changes_between_members_as_percent_of_their_mean_size": 16.7}, "r²SCAN-D4 against ωB97M-V": {"on_each_member's_sign": {"agree": 4, "disagree": 0}, "on_each_pair's_order": {"agree": 6, "disagree": 0}, "mean_difference": 0.0, "mean_absolute_difference_as_percent_of_the_mean_size": 1.1, "mean_absolute_difference_in_changes_between_members_as_percent_of_their_mean_size": 24.5}, "B2GP-PLYP-D3(BJ) against ωB97M-V": {"on_each_member's_sign": {"agree": 4, "disagree": 0}, "on_each_pair's_order": {"agree": 6, "disagree": 0}, "mean_difference": -0.025, "mean_absolute_difference_as_percent_of_the_mean_size": 0.2, "mean_absolute_difference_in_changes_between_members_as_percent_of_their_mean_size": 4.7}, "CCSD(T) against ωB97M-V": {"on_each_member's_sign": {"agree": 4, "disagree": 0}, "on_each_pair's_order": {"agree": 6, "disagree": 0}, "mean_difference": 0.08, "mean_absolute_difference_as_percent_of_the_mean_size": 0.7, "mean_absolute_difference_in_changes_between_members_as_percent_of_their_mean_size": 5.8}}}, {"quantity": "the threshold at 0 K of dissociative attachment, with the electron on what remains, in eV", "methods_and_checks": ["A threshold is the least energy that an electron has to bring for the parts at rest, with no barrier or resonance calculated, and a negative one means that the step gives out energy. Single points in PySCF, in a triple-zeta basis with diffuse functions (quadruple zeta for CCSD(T)), on ωB97X-D3(BJ) structures, with a shared spin–orbit shift and, unless the value is vertical, zero-point energy. A member may never have been made. Each ion has the lowest form that any start reached. Other isomers weren't searched for, and may lie lower. Thresholds of attachment aren't checked against measurements."], "members": [{"member": "e⁻ + SiMe → Si⁻ + CH3", "ωB97M-V": 1.75, "PBE0-D3(BJ)": 1.52, "r²SCAN-D4": 1.3, "B2GP-PLYP-D3(BJ)": 1.64, "CCSD(T)": 1.52}, {"member": "e⁻ + SiMeCl → SiCl⁻ + CH3", "ωB97M-V": 2.09, "PBE0-D3(BJ)": 1.74, "r²SCAN-D4": 1.52, "B2GP-PLYP-D3(BJ)": 1.88, "CCSD(T)": 1.88}, {"member": "e⁻ + SiMeCl2 → SiCl2⁻ + CH3", "ωB97M-V": 0.83, "PBE0-D3(BJ)": 0.87, "r²SCAN-D4": 0.79, "B2GP-PLYP-D3(BJ)": 0.86, "CCSD(T)": 0.83}, {"member": "e⁻ + SiMeCl3 → SiCl3⁻ + CH3", "ωB97M-V": 1.05, "PBE0-D3(BJ)": 1.07, "r²SCAN-D4": 0.98, "B2GP-PLYP-D3(BJ)": 1.08, "CCSD(T)": 1.11}], "agreement": {"margin": 0.05, "all methods": {"on_each_member's_sign": {"agree": 4, "disagree": 0}, "on_each_pair's_order": {"agree": 6, "disagree": 0}}, "PBE0-D3(BJ) against ωB97M-V": {"on_each_member's_sign": {"agree": 4, "disagree": 0}, "on_each_pair's_order": {"agree": 6, "disagree": 0}, "mean_difference": -0.13, "mean_absolute_difference_as_percent_of_the_mean_size": 11.2, "mean_absolute_difference_in_changes_between_members_as_percent_of_their_mean_size": 31.7}, "r²SCAN-D4 against ωB97M-V": {"on_each_member's_sign": {"agree": 4, "disagree": 0}, "on_each_pair's_order": {"agree": 6, "disagree": 0}, "mean_difference": -0.282, "mean_absolute_difference_as_percent_of_the_mean_size": 19.8, "mean_absolute_difference_in_changes_between_members_as_percent_of_their_mean_size": 44.0}, "B2GP-PLYP-D3(BJ) against ωB97M-V": {"on_each_member's_sign": {"agree": 4, "disagree": 0}, "on_each_pair's_order": {"agree": 6, "disagree": 0}, "mean_difference": -0.065, "mean_absolute_difference_as_percent_of_the_mean_size": 6.6, "mean_absolute_difference_in_changes_between_members_as_percent_of_their_mean_size": 19.2}, "CCSD(T) against ωB97M-V": {"on_each_member's_sign": {"agree": 4, "disagree": 0}, "on_each_pair's_order": {"agree": 6, "disagree": 0}, "mean_difference": -0.095, "mean_absolute_difference_as_percent_of_the_mean_size": 8.7, "mean_absolute_difference_in_changes_between_members_as_percent_of_their_mean_size": 24.1}}}]}